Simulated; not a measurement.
{"formula": "In6Se7", "space_group": "P2_1/m", "property": "point defect", "of": {"defect": "Cl on Se's site", "site": ["Se", "2e", 0.8303, 0.25, 0.9674]}, "method": {"name": "r²SCAN+rVV10 supercell at one k-point, searched from several starting structures in PBEsol, corrected for its size, and set against HSE06's band edges", "program": "VASP 6.6.1, with our DFT code for the band edges and the permittivity, and pydefect 0.10.1 for the correction", "known_error": "Twenty donors' levels were 0.15 eV from measured ones on average, but the seven deeper than 0.1 eV were 0.4 off and the worst 1.4; formation energies were 0.5 eV off for Schottky and Frenkel pairs, nearly all in halides, and a like calculation of neutral oxygen vacancies was 0.8 eV off; those tests had no host whose gap r²SCAN closes."}, "notes": ["Cl₂ is taken as no richer than at 1000 K and 1 bar, and all else is at 0 K."], "caution": "Some of these results are doubtful; see the notes after them.", "structure": {"cell": {"a": 9.465, "b": 4.065, "c": 17.705, "beta": 100.79}, "sites": [["In", "2e", 0.0172, 0.25, 0.1048], ["In", "2e", 0.0679, 0.25, 0.6253], ["In", "2e", 0.328, 0.25, 0.967], ["In", "2e", 0.4709, 0.25, 0.7725], ["In", "2e", 0.6471, 0.25, 0.4529], ["In", "2e", 0.8187, 0.25, 0.6873], ["Se", "2e", 0.1218, 0.25, 0.8412], ["Se", "2e", 0.1637, 0.25, 0.4938], ["Se", "2e", 0.2429, 0.25, 0.2262], ["Se", "2e", 0.5307, 0.25, 0.0933], ["Se", "2e", 0.5559, 0.25, 0.5926], ["Se", "2e", 0.7539, 0.25, 0.3192], ["Se", "2e", 0.8303, 0.25, 0.9674]], "relaxed_in": "r²SCAN+rVV10", "starting_structure": "a calculated one from the Materials Project"}, "values": {"host_band_gap_eV": 0.31, "stable_charges": [1, 0], "further_charges_may_be_stable": true, "transition_levels": [{"charges": "+1/0", "above_valence_band_eV": 0.3, "below_conduction_band_eV": 0.0, "kind": "shallow donor"}], "formation_energy_with_fermi_level_at_valence_band_top_eV": {"+1": 0.03, "0": 0.34}, "formation_energy_with_fermi_level_in_mid_gap_eV": 0.19, "growth_for_these_energies": {"favours_the_defect": "most", "chemical_potentials_from_elements_at_0_K_eV": {"Cl": -1.82, "Se": -0.75}, "in_equilibrium_with": ["the phases into which the crystal would decompose, in its place", "solid InSe from the Materials Project", "solid InSeCl (structure by analogy)"]}}, "ground_state": {"method": "r²SCAN+rVV10", "program": "our DFT code", "energy_above_hull_meV_per_atom": 16, "magnetic_order": "none"}, "notes_on_the_results": {"notes": ["Charges from +1 to −1 were calculated, in a supercell of 78 atoms whose images lie 9.5 Å apart. There, at one mean-value k-point, away from Γ, VASP relaxed ten defect structures with PBEsol, and then, with r²SCAN+rVV10, the best at each charge that the defect held. A relaxation stops, often at its first step in the second functional, once it is predicted to gain under 4 meV more in the first or 8 meV in the second, and that gain is counted. One that runs out of steps may have up to 50 meV left. The size correction (after Kumagai and Oba) uses a static permittivity of 24 to 55 by axis, from our DFT code's perturbation theory with r²SCAN. That functional gives this crystal a direct gap of only 0.06 eV, so the permittivity is a rough one, from a coarse k-mesh that avoids the points of high symmetry. Of three sites it is on the one that is lowest at a charge of +1, by 0.00 and 0.38 eV in PBEsol. Its other charges were started only there, and on another site its levels may differ. Of the seven sites that Se has, only three were calculated.", "Aligned by the mean electrostatic potential, HSE06's valence-band top lies 0.14 eV below r²SCAN+rVV10's, and its conduction-band bottom 0.14 eV above r²SCAN+rVV10's, whose gap is 0.03 eV with the supercell's settings. Since its bands meet or nearly do, r²SCAN+rVV10's edges needn't be the same states as HSE06's, so whatever rests on them is rough. Unless it is said below, a deep level stays put while those edges move, so its depth changes by that edge's shift.", "The level (+1/0) is shallow: no deeper state of its electron was found by a search that began in PBEsol, and a hydrogen-like model with a calculated band mass of 0.28 free-electron masses binds it by under 0.01 eV.", "At a charge of +1, it has 5 In at 2.88 to 3.06 Å, where Se had 5 In at 2.73 to 2.92 Å.", "These energies put the crystal 16 meV per atom above its competing phases of other formulas, which is within the functional's error, so it is taken as level with them, which narrows the chemical potentials' range or fixes them.", "At a charge of −1 the extra electrons spread widely from each of the search's usual starting structures that settled in PBEsol, whose conduction band lies too low. So four distorted starting structures were relaxed again at a k-point where that band lies 0.38 eV higher. None gave a settled structure with those electrons localised in the gap. A DX centre isn't ruled out.", "With so narrow a gap in r²SCAN the bands are far from parabolic, so the band mass is rough, and so is a shallow level's depth. Only the nearest neighbours are listed, so longer bonds may be left out.", "The remaining notes are on the crystal's structure and ground state.", "The ground state's bands, in r²SCAN+rVV10, touch or overlap only slightly, and that functional can close a real gap."]}, "run_times": {"this_property": ["Our DFT code, r²SCAN single point (26 atoms, 16 k-points): 12 s on 4 vCPUs (AMD EPYC 9R05).", "Our DFT code, r²SCAN single point (26 atoms, 60 k-points): 17 s on 16 vCPUs (AMD EPYC).", "Our DFT code, r²SCAN single point with band energies, 4 runs (26 atoms): from 14 s (36 k-points, bands at 22 k-points) to 46 s (36 k-points, bands at 113 k-points) on 16 vCPUs (AMD EPYC), summing to 98 s.", "Our DFT code, HSE06 single point with band energies, 2 runs (26 atoms, 18 k-points): 5.1 min (bands at 5 k-points) and 6.7 min (bands at 2 k-points) on 32 vCPUs (AMD EPYC).", "Our DFT code, r²SCAN DFPT permittivity and Born charges with their ground state (26 atoms, 18 k-points): 13 min on 16 vCPUs (AMD EPYC).", "Our DFT code, r²SCAN DFPT Γ-point phonons with their ground state (26 atoms, 18 k-points): 97 min on 16 vCPUs (AMD EPYC).", "pydefect, finite-size charge corrections, 9 runs: 2 to 3 s each on 4 vCPUs (AMD EPYC), summing to 25 s.", "Its runs, timed or not, include those on the perfect crystal, and any on an element, but not those behind its hull of competing phases."]}}